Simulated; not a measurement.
{"material": "amorphous Zr₆₀Ta₃₄Si₆", "nominal_atomic_percent": {"Si": 6.0, "Ta": 34.0, "Zr": 60.0}, "how_its_cells_were_made": "The learned potential PET-MAD-S 1.6 cooled 6 melts of about 100 atoms (starting temperature 2500 to 2900 K) at 28 to 32 K/ps, with its pressure corrected to DFT's, to 45% of their starting temperature, and then to 300 K in a few ps. VASP, in r²SCAN at one k-point, without spin, then relaxed each glass's atoms and volume at 0 K. So fast a quench leaves more disorder than a real glass has, and the composition may really crystallise or unmix.", "cell": "Number 1 of 6. One cell's values scatter about the glass's.", "atoms_in_the_cell": {"Si": 6, "Ta": 34, "Zr": 60}, "structure": {"method": "A learned potential's quench, relaxed in r²SCAN by VASP.", "cubic_cell_side_angstrom": 12.813, "positions_angstrom": {"Si": [[6.56, 1.73, 2.02], [12.05, 2.28, 3.72], [3.09, 1.43, 0.43], [1.05, 4.29, 7.07], [11.03, 2.29, 0.26], [12.34, 2.04, 9.0]], "Ta": [[0.93, 2.33, 1.54], [10.3, 10.37, 10.12], [10.91, 0.13, 4.57], [7.53, 3.99, 11.17], [8.7, 10.35, 12.75], [5.44, 2.17, 12.25], [1.33, 5.84, 1.81], [1.13, 0.5, 3.66], [4.68, 10.34, 9.65], [3.29, 4.07, 0.99], [0.34, 10.42, 2.98], [2.02, 8.29, 9.31], [3.1, 9.55, 11.84], [9.52, 8.02, 11.38], [7.88, 10.92, 5.37], [9.98, 3.05, 5.36], [7.21, 6.7, 12.21], [6.85, 10.05, 2.9], [6.35, 7.54, 2.15], [4.98, 4.89, 11.68], [0.16, 4.05, 12.59], [8.28, 1.78, 12.79], [7.23, 8.53, 6.79], [6.94, 6.34, 4.51], [12.57, 9.72, 8.29], [12.18, 8.1, 10.5], [11.15, 3.98, 7.7], [3.97, 9.63, 1.83], [12.16, 12.34, 9.01], [4.96, 0.13, 8.93], [9.07, 5.19, 3.34], [2.23, 9.28, 6.54], [8.4, 0.81, 5.21], [1.23, 8.56, 0.73]], "Zr": [[10.29, 12.75, 11.54], [10.26, 2.82, 10.47], [7.68, 1.36, 9.92], [3.95, 1.92, 2.99], [9.02, 8.21, 4.63], [4.27, 5.28, 3.6], [0.43, 11.54, 5.95], [5.49, 5.31, 6.67], [12.23, 8.62, 5.51], [9.33, 2.35, 2.64], [11.32, 9.84, 0.44], [5.99, 9.41, 12.63], [11.58, 4.48, 2.27], [6.99, 6.16, 9.12], [4.63, 7.43, 10.51], [2.22, 1.88, 8.57], [12.0, 5.3, 5.13], [9.06, 7.74, 1.54], [10.21, 10.33, 3.39], [4.51, 8.11, 7.66], [3.53, 12.61, 11.24], [9.16, 5.82, 6.41], [3.15, 11.19, 3.95], [5.91, 12.72, 4.06], [6.18, 1.27, 6.88], [7.35, 9.03, 9.82], [2.31, 6.37, 5.8], [0.43, 1.16, 11.49], [2.08, 8.22, 3.59], [11.81, 6.61, 12.75], [0.2, 4.55, 9.91], [8.38, 12.36, 2.16], [6.58, 4.45, 1.47], [2.76, 3.14, 11.08], [3.57, 3.38, 6.22], [3.11, 5.33, 8.71], [6.89, 12.04, 11.32], [3.14, 0.51, 5.94], [5.26, 3.19, 9.22], [11.88, 7.65, 2.83], [2.25, 11.45, 8.59], [1.66, 3.66, 4.01], [1.99, 6.29, 11.65], [10.08, 1.01, 7.64], [5.19, 12.25, 1.09], [4.99, 8.49, 4.66], [9.53, 4.72, 0.17], [4.03, 6.96, 0.9], [5.09, 10.96, 6.65], [11.64, 0.01, 1.7], [10.39, 10.86, 6.72], [12.71, 6.7, 7.87], [1.83, 11.86, 1.05], [7.77, 11.49, 8.29], [0.5, 10.78, 11.17], [9.93, 8.23, 8.15], [8.15, 3.51, 7.87], [9.95, 5.68, 9.87], [6.89, 3.32, 4.55], [0.05, 1.82, 6.28]]}}, "density": {"method": "The volume that VASP's r²SCAN gave after the learned potential's quench.", "known_error": "Against 31 measured amorphous metals it was 3% high on average, and its root-mean-square error in a change was 9%.", "g_per_cm3": 9.31}, "resistivity": {"method": "Calculated by the Kubo–Greenwood formula, in r²SCAN without spin, by our plane-wave PAW DFT code, at 500 eV on a shifted 3×3×3 mesh. The formula's delta function is broadened to a half-width of 0.1 eV at 1/e of its height. The conductivity is averaged over the axes. The structure is VASP's relaxed one, with no thermal motion, so the temperature enters only by the Fermi function. Spin–orbit coupling, localisation beyond the cell, and a real sample's impurities, voids and surfaces are left out.", "known_error": "It narrowly missed our bar on 93 measured amorphous metals with under 40% of Mn, Fe and Co. It was about 10% low on average, and the root-mean-square error of the logarithm was 26% (32% among films), against 53% for one constant. By a split made afterwards, the 71 that are based on transition metals give 21% against 28%, with 83% of clearly different pairs in the right order, where our bar is 85%. All ten that measure over 300 µΩ cm came out at 0.4 to 0.7 of that. Only one of the 93 held nitrogen, and none was a boride or phosphide of an early transition metal.", "cautions": ["Some of these results are doubtful; see the notes after them."], "at_300_k_microohm_cm": 152.0, "at_other_broadenings_microohm_cm": {"0.05 eV": 165.0, "0.2 eV": 147.0, "0.4 eV": 142.0}, "notes_on_the_results": {"cautions": ["In this cell, the program found no broadening at which the conductivity is level at 300 K.", "Among the checked alloys that were calculated at 100 to 200 µΩ cm, one constant did as well as this method (22%), so a small difference from another such alloy may not be real."]}}, "density_of_states": {"method": "Our sums over the same levels, in r²SCAN without spin, by our plane-wave PAW DFT code, each broadened by exp(−x²/s²) with s = 0.15 eV, and counting both spins.", "known_error": "It wasn't checked against measurements. A measured Sommerfeld coefficient is larger than the bare one, by the electrons' coupling to vibrations and spins.", "at_the_fermi_level_per_ev_and_atom": 0.98}, "run_times": ["r²SCAN ground state and Kubo–Greenwood sums in our DFT code (100 atoms): 411 s on 16 vCPUs (AMD EPYC)."]}